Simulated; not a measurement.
{"formula": "BaSrAg2P2", "space_group": "P-3m1", "property": "lattice thermal conductivity", "of": {"temperature_K": 600}, "method": {"name": "the phonons' Boltzmann equation with three-phonon, four-phonon and isotope scattering, and wave-like tunnelling between branches, on forces from r²SCAN+rVV10", "program": "The DFT code, phono3py 4.13 and FourPhonon 1.3, with our own scripts for the force constants", "known_error": "In our test of r²SCAN near 300 K on 44 crystals that are bonded in three dimensions, it lay typically 13% above single crystals' measured values and 50% above polycrystals', and one in ten was off by a factor of 2."}, "notes": ["Ba and Sr are ordered here on sites with like surroundings, over which a real sample may mix them at random. The conductivity is the ordered model's. Scattering by disorder is left out, so the disordered alloy's may be several times lower, above all where it mixes unlike masses.", "The conductivity is a mean over directions, for the perfect lattice as it is at 0 K, whether or not that survives to this temperature.", "The force constants were fitted to the forces in 124 randomly displaced supercells, with Born charges found by perturbation theory with r²SCAN.", "The strongest bonds set the cubic forces' share, which says little of a loosely held atom.", "The carriers' medians are weighted by the heat that each mode carries, and that of the free path needn't be the product of the other two. These medians follow whichever modes still carry the heat, so more scattering can raise them.", "Branches are counted from the lowest at each wavevector.", "The phonons' mesh has 2,025 wavevectors, and a listed mode's share of the heat is that of all its equivalent wavevectors together. The modes nearest Γ also stand for the longer waves that the mesh misses, so their shares, and those of the lowest frequencies, depend on the mesh. The four-phonon rates are sampled at random, so the lifetime and share of a mode that is scattered mostly that way can be far off.", "Tunnelling between branches is in the conductivity, and is left out of the shares of the heat and of the medians.", "Wavevectors q are in the reciprocal axes of the conventional cell."], "caution": "The crystal's structure or ground state is in some doubt; see the notes after the results.", "structure": {"cell": {"a": 4.438, "c": 8.542}, "sites": [["Ba", "1a", 0, 0, 0], ["Sr", "1b", 0, 0, 0.5], ["Ag", "2d", "1/3", "2/3", 0.2653], ["P", "2d", "1/3", "2/3", 0.7391]], "relaxed_in": "r²SCAN+rVV10", "starting_structure": "a calculated one from the Open Quantum Materials Database"}, "values": {"conductivity_W_per_m_K": 1.8, "conductivity_by_axis_W_per_m_K": {"a": 2.0, "b": 2.0, "c": 1.4}, "isotopically_pure_conductivity_W_per_m_K": 1.8, "conductivity_in_100_nm_grains_W_per_m_K": 1.5, "conductivity_by_axis_within_one_100_nm_grain_W_per_m_K": {"a": 1.7, "b": 1.7, "c": 1.1}, "frequency_below_which_heat_is_carried_in_100_nm_grains_cm-1": {"50%": 65, "90%": 124}, "percent_of_heat_by_the_lowest_three_branches_in_100_nm_grains": 54, "lattice_thermal_diffusivity_mm2_per_s": 1.1, "isochoric_heat_capacity_MJ_per_m3_K": 1.69, "heat_carriers": {"median_free_path_nm": 10, "median_speed_km_per_s": 2.0, "median_lifetime_ps": 4.9, "percent_of_heat_capacity_that_carries_half_the_heat": 2.0}, "frequency_below_which_heat_is_carried_cm-1": {"50%": 55, "90%": 112}, "percent_of_heat_by_frequency_cm-1": {"0 to 20": 11, "20 to 40": 23, "40 to 60": 21, "60 to 80": 17, "80 to 100": 15, "100 to 120": 6, "120 to 140": 2, "140 to 160": 2, "over 160": 5}, "percent_of_heat_by_branch": {"1": 18, "2": 18, "3": 25, "4": 6, "5": 8, "6": 5, "7 to 18": 20}, "modes_that_carry_the_most_heat": [{"branch": 3, "at": "q = (1/15, 0, 0)", "equivalent_wavevectors": 6, "frequency_cm-1": 28, "speed_km_per_s": 4.7, "lifetime_ps": 20, "percent_of_heat": 4.5}, {"branch": 2, "at": "q = (1/15, 0, 0)", "equivalent_wavevectors": 6, "frequency_cm-1": 16, "speed_km_per_s": 2.7, "lifetime_ps": 34, "percent_of_heat": 2.4}, {"branch": 3, "at": "q = (1/15, 0, 1/9)", "equivalent_wavevectors": 6, "frequency_cm-1": 33, "speed_km_per_s": 4.5, "lifetime_ps": 13, "percent_of_heat": 2.1}, {"branch": 3, "at": "q = (0, 0, 1/9)", "equivalent_wavevectors": 2, "frequency_cm-1": 16, "speed_km_per_s": 3.7, "lifetime_ps": 60, "percent_of_heat": 2.0}, {"branch": 3, "at": "q = (0, 1/15, 1/9)", "equivalent_wavevectors": 6, "frequency_cm-1": 31, "speed_km_per_s": 4.3, "lifetime_ps": 13, "percent_of_heat": 1.9}, {"branch": 3, "at": "q = (1/15, 1/15, 1/9)", "equivalent_wavevectors": 12, "frequency_cm-1": 49, "speed_km_per_s": 4.1, "lifetime_ps": 7.4, "percent_of_heat": 1.6}, {"branch": 1, "at": "q = (0, 1/15, 1/9)", "equivalent_wavevectors": 6, "frequency_cm-1": 18, "speed_km_per_s": 2.4, "lifetime_ps": 32, "percent_of_heat": 1.4}, {"branch": 3, "at": "q = (1/15, 1/15, 0)", "equivalent_wavevectors": 6, "frequency_cm-1": 47, "speed_km_per_s": 4.3, "lifetime_ps": 11, "percent_of_heat": 1.4}], "heat_capacity_weighted_anharmonic_linewidth_percent_of_frequency": 3.0, "cubic_forces_at_classical_thermal_displacements_percent_of_harmonic": 29, "four_phonon_percent_of_heat_carrying_phonons_scattering": 19, "tunnelling_percent_of_conductivity": 7}, "ground_state": {"method": "r²SCAN+rVV10", "program": "dft", "energy_above_hull_meV_per_atom": 0, "magnetic_order": "none"}, "notes_on_the_results": {"notes": ["The conductivity would be 30% higher without four-phonon scattering, and 2% lower in the relaxation-time approximation.", "Our own correction for the longest sound waves, which phono3py's mesh samples poorly, gives 8% of the conductivity.", "The grains' walls are taken to scatter every phonon. The conductivity in grains includes 0.14 W/(m K) of tunnelling, which was calculated again with the walls' scattering added to the modes' widths. The values by axis within one grain include tunnelling.", "Tunnelling isn't calculated again for the mean values without four-phonon scattering and with one isotope of each element, but is held at 0.13 W/(m K).", "By the fitted force constants, the lowest optical mode at Γ is 78 cm⁻¹, moving the atoms mostly perpendicular to c, with 87% of its kinetic energy on Ag and 13% on P; and the lowest mode of the waves that double the cell, at A, is 44 cm⁻¹, moving the atoms mostly perpendicular to c, with 56% of its kinetic energy on Ba and 36% on Ag. A mode can be low because its atoms are heavy, so these shares needn't show which atom is held most loosely.", "A separate calculation of its harmonic spectrum, by frozen waves, found no imaginary mode at its own wavevectors.", "The remaining notes are on the crystal's structure and ground state.", "In r²SCAN+rVV10, a gap as narrow as this crystal's is often half the real one, or less."]}, "run_times": {"this_property": ["Drawing of randomly displaced supercells: 2 s on 4 vCPUs (AMD EPYC).", "r²SCAN+rVV10 single point, 128 runs: from 9 s (18 atoms, 54 k-points) to 34 s (30 atoms, 64 k-points) on 16 vCPUs (AMD EPYC), summing to 37 min.", "r²SCAN DFPT permittivity and Born charges with their ground state (6 atoms, 375 k-points, further k-points of its own for the field's response): 32 s on 16 vCPUs (AMD EPYC).", "phono3py and FourPhonon, phonon Boltzmann transport with three-phonon scattering and randomly sampled four-phonon processes, after a fit of force constants to given forces (6 atoms, 2,025 three-phonon q-points): 3.0 min on 16 vCPUs (AMD EPYC).", "Together these used 11 vCPU-hours."]}}